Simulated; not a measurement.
{"formula": "Ti2AlN", "space_group": "P6_3/mmc", "property": "the elastic constants, and the bulk, shear and Young's moduli", "method": {"name": "small strains, starting from the crystal as relaxed in r²SCAN+D3", "program": "our DFT code", "run_in": "r²SCAN+D3", "as_run": ["Our DFT code strained the relaxed crystal, in r²SCAN+D3."], "in_general": "The cell is strained slightly along each independent direction, its atoms are relaxed, and the elastic constants are read from the stresses, in the ground state's own method and magnetic order. The moduli are Hill's means for a dense polycrystal at 0 K. They say how a perfect crystal gives at first, and nothing of when it yields or breaks. Our DFT code, VASP or ABINIT gives the forces and stresses, and our own scripts fit the constants to them. Outside our DFT code they also relax the atoms, and they correct VASP's stress for its cutoff."}, "notes": ["Our DFT code strained the relaxed crystal, in r²SCAN+D3."], "values": {"bulk_modulus_in_GPa": 174, "shear_modulus_in_GPa": 135, "Young's_modulus_in_GPa": 322}, "structure": {"cell": {"a": 2.96, "c": 13.549}, "sites": [["Ti", "4f", "1/3", "2/3", 0.586], ["Al", "2c", "1/3", "2/3", 0.25], ["N", "2a", 0, 0, 0]], "relaxed_in": "r²SCAN+D3", "starting_structure": "a calculated one from the Materials Project"}, "notes_on_the_results": {"notes": ["Elastic constants in GPa (atoms relaxed under strains of about 2%, x along a and y in the plane of a and b): C₁₁ = 351, C₁₂ = 74.8, C₁₃ = 97.5, C₃₃ = 324, C₄₄ = 145.", "A polycrystal, by Hill's mean: bulk modulus 174 GPa, shear modulus 135 GPa, Young's modulus 322 GPa, Poisson's ratio 0.19."]}, "run_times": {"this_calculation": ["Our DFT code, r²SCAN+D3 relaxation in a fixed cell for the elastic constants, 4 runs (8 atoms, 2,645 k-points): from 9 s (3 steps) to 91 s (5 steps) on 16 vCPUs, summing to 2.8 min."]}}